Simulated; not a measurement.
{"formula": "LaAlO3", "space_group": "P-1", "property": "refractive index and optical absorption", "method": {"name": "r²SCAN by independent particles, moved to HSE06's gap, without excitons, local fields, phonons or spin–orbit coupling", "program": "dft", "known_error": "In our tests on 54 crystals with direct gaps over 1.2 eV, it missed the refractive index measured below the gap by 3% on average, while Abbe numbers were about a quarter too high, and absorption near the edge was often only half the measured."}, "notes": ["r²SCAN misplaces the f levels of La, so the transitions from or to them are unreliable.", "The onsets share the error of HSE06's gap. In our tests on 19 crystals other than halides to which it gave over 6 eV, HSE06 missed the measured gap, mostly an edge of absorption, by 0.65 eV on average, and was usually too narrow.", "The remaining notes are on the crystal's structure and ground state.", "The gap in r²SCAN is typically 20 to 30% too narrow, by our tests."], "structure": {"cell": {"a": 7.293, "b": 7.854, "c": 8.28, "alpha": 76.13, "beta": 82.82, "gamma": 88.98}, "sites": [["La", "2i", 0.0304, 0.2545, 0.4849], ["La", "2i", 0.2498, 0.4092, 0.824], ["La", "2i", 0.2846, 0.9169, 0.7942], ["Al", "2i", 0.2242, 0.0962, 0.1879], ["Al", "2i", 0.2415, 0.5438, 0.1844], ["Al", "2i", 0.4428, 0.758, 0.4053], ["O", "2i", 0.0098, 0.03, 0.3127], ["O", "2i", 0.031, 0.5684, 0.309], ["O", "2i", 0.2319, 0.1047, 0.9759], ["O", "2i", 0.2325, 0.6382, 0.9726], ["O", "2i", 0.2462, 0.3162, 0.2002], ["O", "2i", 0.2897, 0.7077, 0.5924], ["O", "2i", 0.314, 0.2312, 0.6043], ["O", "2i", 0.3967, 0.9736, 0.2913], ["O", "2i", 0.424, 0.6164, 0.2696]], "relaxed_in": "r²SCAN", "starting_structure": "a calculated one from the Materials Project"}, "values": {"refractive_index_at_long_wavelengths": 1.77, "electronic_permittivity": 3.14, "refractive_index_at_589_nm": 1.8, "refractive_index_at_589_nm_by_polarisation": {"at 48° from c": 1.78, "at 40° from a": 1.79, "at 8° from b": 1.81}, "birefringence_at_long_wavelengths": 0.031, "birefringence_at_589_nm": 0.033, "abbe_number": 49, "onset_of_direct_absorption_at_1_per_μm_eV": 6.44, "onset_above_band_gap_eV": 0.44, "onset_of_direct_absorption_at_10_per_μm_eV": 6.89, "direct_absorption_at_589_nm_per_μm": 0, "efficiency_of_an_ideal_solar_cell_0.5_μm_thick_by_direct_absorption_percent": 0.0}, "measured": ["Measured on LaAlO3 (phase not stated): electronic permittivity 4.", "Measured on LaAlO3 (perovskite, R-3c): electronic permittivity 4.51 (single crystal, FTIR reflectivity with factorized TO-LO fit).", "Measured on LaAlO3 (R-3c): refractive index 2 (at 1240 nm, spectroscopic ellipsometry).", "Measured on LaAlO3 (phase not stated): refractive index 4.98 (at 299792 nm, at 1 THz)."], "ground_state": {"method": "r²SCAN", "program": "dft", "energy_above_hull_meV_per_atom": 99, "magnetic_order": "none"}, "notes_on_the_results": {"notes": ["Every transition is moved up by 1.08 eV, which makes the least direct gap 6.06 eV, as in HSE06. The band gap in HSE06 is 6.01 eV, and without phonons nothing is absorbed between the two.", "The transition across r²SCAN's least direct gap, at Γ, is weak: its Kane energy 2|p|²/m is 0.16 eV, as a mean over polarisations. That is summed over the 2 transitions within about 0.03 eV of the lowest. The first transition at that point whose mean Kane energy is 1 eV or more lies 0.51 eV higher.", "Direct absorption that is under 1 per μm, but can still matter in a thick piece, begins at the least direct gap of 6.06 eV.", "Some polarisation reaches 1 per μm at 6.33 eV, and at 6.54 eV all of them do, a spread of 0.21 eV. The first polarisation lies perpendicular to the ac plane and the last at 34° from a, 86° apart.", "Up to 13 eV, the mean ε₂, smoothed by 0.1 eV, has a peak of 4.2 at 9.9 eV.", "The remaining notes are on the crystal's structure and ground state.", "The crystal lies 99 meV per atom above another structure of this formula, a measured one (COD 1521190) in space group R-3c."]}, "run_times": {"this_property": ["HSE06 single point with band energies (30 atoms, 18 k-points, bands at 7 k-points): 30 s on 16 vCPUs (AMD EPYC).", "r²SCAN single point with independent-particle optics (30 atoms, 36 k-points, 263 bands, k·p interpolation between the k-points): 72 s on 16 vCPUs (AMD EPYC).", "r²SCAN single point with independent-particle optics (30 atoms, 36 k-points, 1 k-point for the optics, 131 empty bands): 21 s on 16 vCPUs (AMD EPYC).", "Together these used 33 vCPU-minutes."]}}